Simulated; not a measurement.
{"formula": "Sr2SnSe3", "space_group": "P-3m1", "property": "relaxed structure and formation energy", "method": {"name": "r²SCAN+rVV10", "program": "dft"}, "notes": ["A learned potential took the relaxation's first steps, and DFT finished it. No distortion of lower symmetry was looked for, except any that an order of spins or orbitals brings, so the crystal may be unstable against one.", "The values with spin–orbit coupling rest on a further run, with no atom moved. All the others leave it out.", "The hull is built from a list of measured and predicted phases of these elements, in the same method. Most of those were relaxed by a learned potential and then loosely by DFT, which in a few left the potential's cell as it was.", "A label such as Se1 counts that element's sites, in the structure's order.", "The formation energy is relative to fcc Sr (ferromagnetic in r²SCAN+rVV10, unlike the real metal; the moments lower that metal by about 8 meV per Sr atom), grey Sn and trigonal Se.", "The gap in r²SCAN+rVV10 is typically 20 to 30% too narrow, by our tests."], "structure": {"cell": {"a": 4.368, "c": 10.716}, "sites": [["Sr", "2d", "1/3", "2/3", 0.3305], ["Sn", "1a", 0, 0, 0], ["Se", "1b", 0, 0, 0.5], ["Se", "2d", "1/3", "2/3", 0.8383]], "relaxed_in": "r²SCAN+rVV10", "before_relaxation": {"source": "a calculated one from the Open Quantum Materials Database", "space_group": "P-3m1", "cell": {"a": 4.398, "c": 10.814}, "sites": [["Sr", "2d", "1/3", "2/3", 0.3307], ["Sn", "1a", 0, 0, 0], ["Se", "1b", 0, 0, 0.5], ["Se", "2d", "1/3", "2/3", 0.8375]]}}, "values": {"formation_energy_eV_per_atom": -1.701, "energy_above_hull_meV_per_atom": 51, "cohesive_energy_eV_per_atom": 4.28, "band_gap_eV": 1.63, "gap_is_direct": true, "least_direct_gap_eV": 1.63, "density_g_per_cm3": 4.98, "volume_Å3_per_atom": 29.51, "magnetic_order": "none", "formation_energy_with_spin_orbit_eV_per_atom": -1.695, "band_gap_with_spin_orbit_eV": 1.57, "least_direct_gap_with_spin_orbit_eV": 1.57, "dimensions_of_bonding": 3, "is_polar": false, "nearest_neighbours_Å": {"Sn–Se": 3.06, "Sr–Se": 3.1}, "neighbours": {"Sr": "6 Se (3 at 3.10 and 3 at 3.11 Å) [SrSe₆ octahedron]", "Sn": "6 Se at 3.06 Å [SnSe₆ octahedron]", "Se1": "6 Sr at 3.11 Å", "Se2": "3 Sn at 3.06 Å and 3 Sr at 3.10 Å"}, "lowest_mixture_of_other_formulas": [{"formula": "SrSe", "space_group": "Fm-3m", "share_of_atoms": 0.667, "formation_energy_eV_per_atom": -2.388, "structure_is_from": "the Materials Project"}, {"formula": "SnSe", "space_group": "Pnma", "share_of_atoms": 0.333, "formation_energy_eV_per_atom": -0.478, "structure_is_from": "the Materials Project"}], "energy_above_that_mixture_meV_per_atom": 51}, "notes_on_the_results": {"notes": ["Through its 6 Se, Sr shares edges with 9 Sr and 3 Sn, and corners with 3 Sr (Sr–Se–Sr 180°) and 3 Sn. Through its 6 Se, Sn shares edges with 6 Sr and 6 Sn, and corners with 6 Sr.", "Another structure of this formula, one from Alexandria in space group C2/c, lies 16 meV per atom below the crystal. That structure has a formation energy of −1.717 eV per atom and 29.6 Å³ per atom, and is listed with 12 atoms in its primitive cell. On its own mesh of k-points, that structure's gap is 1.9 eV in r²SCAN+rVV10.", "No moments survive from a start with parallel spins.", "The band gap is direct, at A."], "on_the_method": {"known_error": "On compounds with a large volume per atom in our tests, it missed measured formation enthalpies by 0.06 eV per atom and volumes by 1.7% on average. Its competing phases and elements may have used any of our builds. Put on one zero, their energies agreed within 0.13 meV per atom in nine of ten, but about one magnetic run in fifty ended in another state."}}, "run_times": {"relaxation_and_ground_state": ["The learned potential PET-MAD, first guess at the structure, which DFT may not use (6 atoms): 9 s on 4 vCPUs (Intel Xeon).", "r²SCAN+rVV10 single point, 2 runs (6 atoms): 6 s (50 k-points) and 10 s (81 k-points, spin-polarised) on 4 vCPUs (Intel Xeon).", "r²SCAN+rVV10 relaxation (6 atoms, 81 k-points, 5 steps): 18 s on 4 vCPUs (Intel Xeon).", "r²SCAN+rVV10 relaxation (6 atoms, 243 k-points, 2 steps): 5 s on 16 vCPUs (Intel Xeon).", "r²SCAN+rVV10 single point with band energies, 2 runs (6 atoms, 81 k-points): 11 s (bands at 4 k-points) and 17 s (bands at 58 k-points) on 4 vCPUs (Intel Xeon).", "r²SCAN+rVV10+SOC single point with band energies (6 atoms, 50 k-points, bands at 7 k-points): 24 s on 4 vCPUs (Intel Xeon).", "Together these used 7.7 vCPU-minutes."]}}